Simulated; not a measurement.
{"formula": "Ba2CaPbF8", "space_group": "I4/mmm", "property": "refractive index and optical absorption", "method": {"name": "r²SCAN with spin–orbit coupling, by independent particles, with the shift that would give HSE06's gap without the coupling, and without excitons, local fields or phonons", "program": "dft", "known_error": "In our tests it missed 15 measured gaps of compounds of Tl, Pb or Bi by 0.4 eV on average, mostly too low, and eight refractive indices were 4% too high."}, "notes": ["Each transition is smeared by 0.1 eV, which limits how well an onset is placed.", "In our tests on five halides of Tl or Pb, HSE06's gap with the coupling was 0.4 to 1.0 eV narrower than the measured one.", "The remaining notes are on the crystal's structure and ground state.", "Without spin–orbit coupling, the gap in r²SCAN of a halide of Tl or Pb is typically about 10% too narrow.", "With spin–orbit coupling a gap in r²SCAN is usually too narrow, so it needn't be nearer the real one than the gap without."], "structure": {"cell": {"a": 5.925, "c": 11.941}, "sites": [["Ba", "4d", 0, 0.5, 0.25], ["Ca", "2a", 0, 0, 0], ["Pb", "2b", 0, 0, 0.5], ["F", "16m", 0.2395, 0.2395, 0.1154]], "relaxed_in": "r²SCAN", "starting_structure": "a calculated one, made by putting other elements into a structure from the Materials Project or the Crystallography Open Database and relaxing it with the learned potential PET-OMat"}, "values": {"refractive_index_at_long_wavelengths": 1.6, "electronic_permittivity": 2.55, "refractive_index_at_589_nm": 1.61, "birefringence_at_long_wavelengths": 0.002, "birefringence_at_589_nm": 0.001, "abbe_number": 52, "onset_of_direct_absorption_at_1_per_μm_eV": 6.32, "onset_above_band_gap_eV": 0.52, "onset_of_direct_absorption_at_10_per_μm_eV": 6.32, "direct_absorption_at_589_nm_per_μm": 0, "efficiency_of_an_ideal_solar_cell_0.5_μm_thick_by_direct_absorption_percent": 0.0}, "ground_state": {"method": "r²SCAN", "program": "dft", "energy_above_hull_meV_per_atom": 35, "magnetic_order": "none"}, "notes_on_the_results": {"notes": ["Every transition is moved up by 0.99 eV, which without the coupling would make the least direct gap 6.85 eV, as in HSE06. The coupling narrows r²SCAN's least direct gap by 0.53 eV, to 5.33 eV, which the shift makes 6.32 eV. It narrows r²SCAN's band gap by 0.36 eV, and the same change turns the 6.17 eV in HSE06 into 5.80 eV.", "Up to 13 eV, the mean ε₂, smoothed by 0.1 eV, has peaks of 2.5 at 7.7 eV, 1.9 at 9.0 eV, 1.8 at 10.0 eV and 3.2 at 12.1 eV.", "Without the coupling, by the same functional and shift, absorption would reach 1 per μm at 6.85 eV, which is 0.68 eV above its band gap of 6.17 eV; the index at 589 nm would be 1.60; the Abbe number would be 57.6; a film's efficiency would be 0.0%."]}, "run_times": {"this_property": ["r²SCAN single point, 2 runs (12 atoms): 9 s (75 k-points) and 15 s (200 k-points) on 4 vCPUs (Intel Xeon).", "HSE06 single point with band energies (12 atoms, 32 k-points, bands at 3 k-points): 16 s on 16 vCPUs (Intel Xeon).", "r²SCAN+SOC single point with band energies (12 atoms, 75 k-points, with a search for the band edges over many further k-points): 19 s on 16 vCPUs (Intel Xeon).", "r²SCAN+SOC single point with independent-particle optics (12 atoms, 75 k-points, 9,375-point k-mesh for the optics, 222 bands): 21 min on 16 vCPUs (Intel Xeon).", "r²SCAN single point with independent-particle optics (12 atoms, 75 k-points, 9,375-point k-mesh for the optics, 111 bands): 99 s on 16 vCPUs (Intel Xeon).", "r²SCAN single point with independent-particle optics (12 atoms, 75 k-points, 111 bands, k·p interpolation between the k-points): 41 s on 4 vCPUs (Intel Xeon).", "Together these used 6.4 vCPU-hours."]}}